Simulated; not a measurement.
{"formula": "Sr2MnMoO6", "space_group": "I4/m", "property": "a calculation that gave no result", "of": {"calculation": "spin-polarised G₀W₀", "settings": {"start": "r²SCAN"}}, "method": {"name": "spin-polarised G₀W₀, for the crystal as relaxed in r²SCAN+U (U = 1.7 eV on Mn and 2.7 eV on Mo)", "program": "VASP 6.6.1"}, "notes": ["The remaining notes are on the crystal's structure and ground state.", "The gap in r²SCAN+U may be too narrow, but a U on Mo or W can also open a gap in a crystal that is really a metal.", "r²SCAN+U can choose the wrong magnetic order, or give one to a crystal that really has none."], "caution": "The crystal's structure or ground state is in some doubt; see the notes after the results.", "structure": {"cell": {"a": 5.489, "c": 8.206}, "sites": [["Sr", "4d", 0, 0.5, 0.25], ["Mn", "2a", 0, 0, 0], ["Mo", "2b", 0, 0, 0.5], ["O", "4e", 0, 0, 0.2695], ["O", "8h", 0.2008, 0.2904, 0]], "relaxed_in": "r²SCAN+U (U = 1.7 eV on Mn and 2.7 eV on Mo)", "starting_structure": "a calculated one from the Materials Project"}, "ground_state": {"method": "r²SCAN+U", "program": "our DFT code", "energy_above_hull_meV_per_atom": 21, "magnetic_order": "antiferromagnetic"}, "notes_on_the_results": {"notes": ["In VASP the d electrons didn't stay in the orbitals that they fill in the ground state.", "The remaining notes are on the crystal's structure and ground state.", "Started from a learned potential's guess instead, DFT relaxes the crystal into another form, with space group I4/m and 12.82 Å³ per atom, which is 17 meV per atom lower.", "The crystal lies 21 meV per atom above another structure of this formula, a measured one (COD 1532956) in space group P2_1/c."]}, "run_times": {"this_calculation": ["VASP, G₀W₀@r²SCAN quasiparticle energies with ground states in r²SCAN+U and r²SCAN, 3 runs (20 atoms, 640 bands, 100 eV screening cutoff, spin-polarised): from 6.0 min (2 k-points) to 24 min (2×2×2 k-mesh) on 16 vCPUs, summing to 38 min.", "VASP, ground state for G₀W₀, unfinished (10 atoms, 4 k-points): 97 s on 16 vCPUs (Intel Xeon).", "VASP, G₀W₀@r²SCAN+U quasiparticle energies with their ground state, 2 runs (100 eV screening cutoff, spin-polarised): 3.8 min (10 atoms, 4 k-points, 320 bands) and 4.7 min (20 atoms, 2 k-points, 640 bands) on 16 vCPUs.", "Together these used 13 vCPU-hours."]}}